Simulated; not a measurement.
{"material": "amorphous SiO₂/largely crystalline HfO₂ with an oxide layer of 75% Be and 25% Mg", "family": "dipole layers between amorphous silica and largely crystalline hafnia", "design": {"dopant": "Be", "codopant": "Mg", "share": 25}, "added_cations_1e14_per_cm2": {"Be": 5.44, "Mg": 1.81}, "method": "Learned potentials made this structure. NEP89 quenched the two films, and PET-MAD relaxed them, and then, with every mass set to 25 u, melted the middle of the stack at 5000 K, held it at 3200 K for 4.5 ps, cooled it to 1400 K in 9 ps and then to 100 K, and relaxed it. r²SCAN at 500 eV (PAW, Γ point, dipole correction) then relaxed it for up to 12 steps, towards 0.12 eV/Å. Atoms tagged 0 stayed where the potentials put them, and those tagged 2 moved as one body. The undoped stacks' and crystalline oxides' values were calculated beforehand in the DFT code, with the same PAW files. A threshold shift is the vacuum step of a blank, which is the same stack with a layer of HfO₂, less this stack's.", "check_against_measurements": "This method missed its check: for six elements, differences between mean shifts were 0.32 V off, where 0.25 was allowed and predicting no change gives 0.44. That supports a large change's direction, and not its size. The other quantities are unchecked. No measured shift was compared for Be.", "limits": "There is no silicon channel, gate metal or fixed charge, and the layer was put at the interface by hand. The potentials have no explicit long-range electrostatics. PET-MAD's energies favour large dipoles more than r²SCAN's do, so it probably exaggerates differences between layers. The slab's free faces can set its gap. The melt's height is fixed by an assumed volume for each oxide, which the added thickness mostly repeats.", "note": "This is one small glass. Its step scatters from glass to glass by 0.6 to 1.2 V, depending on the layer, so only the mean of many is a prediction. A state's shares are as the DFT code divides it among the atoms, and another division would give other shares.", "zero_of_the_shifts": "The blank only adds HfO₂ to HfO₂, which should shift nothing, yet its vacuum step lies 0.26 ± 0.05 V from that of the stack with no layer, for an unknown cause. So the zero of these shifts is unsure by about that much, and those from the blank were mostly more negative than the measured ones.", "threshold_shift_of_all_cells_V": {"mean": 0.016, "standard_error": 0.08, "cells": 127, "mean_from_the_stack_with_no_layer": 0.277}, "r2SCAN": {"vacuum_step_hafnia_less_silica_eV": -0.836, "slab_gap_eV": 4.166, "highest_filled_state_shares": {"O": 0.95, "Si": 0.0, "Hf": 0.05, "Mg": 0.0, "Be": 0.0}, "lowest_empty_state_shares": {"O": 0.49, "Si": 0.02, "Hf": 0.48, "Mg": 0.0, "Be": 0.01}, "threshold_shift_V": -0.708, "largest_force_left_eV_per_angstrom": 0.113, "dopants": {"Be": {"effective_coordination_number": 3.26, "oxygen_bond_angstrom": 1.584, "share_of_its_oxygens_on_Si": 0.56, "share_of_its_oxygens_on_Hf": 0.56}, "Mg": {"effective_coordination_number": 3.68, "oxygen_bond_angstrom": 1.985, "share_of_its_oxygens_on_Si": 1.0, "share_of_its_oxygens_on_Hf": 0.0}}, "Si_O_Si_bridges": 38, "oxygens_on_one_Si": 20, "O_O_bonds": 0}, "structure_from_the_learned_potentials": {"cell_angstrom": [10.5, 10.5, 28.0], "elements": "O Si Si Si O O O Si O O O O O O O Si O O Si Si O O Si O O Si O O Si O Si O Si O Si O O O Si O O O O O Si Si O O O Si O O O O Si O O Si O O O O O Si O Si O Si Si Si O O O O O Hf O Hf O O Hf Hf Hf Hf Hf O O O Hf O O O O Hf O Hf O O O O O O O O O O O O O Hf O Hf Hf O Hf Hf O O O O Hf Hf O O O Hf O O Hf O Hf Hf Hf O O O Hf O O O O Hf O O Mg O Be Be O Be O Be O Be O O Be O O Mg", "tags": "1110101001101010110001001000111010000111111011110110101010000101001110101111211111112121212222212212122212221221222111112111222111222211221221211111111111111111", "positions_angstrom": [[10.118, 7.975, 11.044], [5.919, 8.248, 10.293], [10.216, 9.072, 12.274], [6.634, 8.382, 7.603], [0.89, 5.542, 15.549], [3.826, 2.789, 8.918], [3.546, 10.362, 10.895], [9.465, 2.589, 8.37], [0.504, 2.255, 7.907], [9.959, 8.596, 13.77], [1.798, 6.552, 10.002], [0.215, 10.23, 7.864], [5.504, 5.476, 12.74], [9.564, 5.928, 6.183], [5.684, 9.109, 11.651], [0.152, 10.073, 6.229], [9.064, 2.422, 12.765], [7.946, 4.85, 11.944], [8.408, 1.641, 5.934], [4.251, 2.934, 7.378], [5.741, 6.997, 7.605], [4.424, 7.714, 9.87], [5.97, 5.375, 7.526], [7.142, 5.053, 6.462], [6.835, 7.011, 10.898], [5.689, 0.572, 6.196], [8.088, 7.968, 7.06], [10.138, 7.206, 8.494], [2.759, 2.948, 12.902], [9.436, 5.296, 17.554], [6.932, 6.159, 12.262], [8.391, 1.663, 7.569], [4.118, 3.614, 10.282], [6.766, 9.087, 9.045], [2.854, 0.858, 6.242], [1.548, 0.157, 5.569], [4.211, 0.313, 5.526], [2.098, 1.443, 12.872], [0.606, 7.63, 9.753], [1.068, 2.942, 16.339], [3.59, 9.77, 13.414], [6.414, 9.092, 15.107], [3.984, 5.192, 10.052], [4.683, 4.481, 7.079], [2.001, 10.03, 10.749], [2.5, 0.31, 14.025], [9.383, 10.489, 12.029], [9.092, 2.53, 9.94], [3.076, 2.492, 6.316], [8.161, 3.705, 13.194], [2.883, 3.306, 11.344], [6.43, 4.784, 8.961], [1.203, 0.898, 10.133], [9.149, 4.119, 7.974], [1.652, 4.148, 15.408], [2.651, 0.53, 7.852], [1.58, 8.96, 9.622], [9.586, 7.378, 6.96], [9.504, 0.503, 5.535], [8.792, 3.213, 5.535], [6.974, 1.133, 5.345], [5.519, 3.11, 10.956], [6.045, 9.573, 6.69], [4.589, 10.183, 12.169], [5.433, 1.809, 7.232], [8.686, 4.574, 6.48], [1.279, 9.614, 12.132], [6.341, 7.548, 14.855], [3.372, 6.602, 10.523], [1.196, 0.878, 8.486], [6.626, 6.657, 16.257], [10.424, 8.464, 6.063], [8.78, 2.266, 19.021], [1.411, 4.867, 18.37], [1.472, 2.367, 18.882], [9.835, 9.736, 15.471], [10.179, 1.267, 20.84], [3.161, 3.702, 18.581], [1.244, 10.388, 14.976], [5.006, 8.059, 18.824], [4.728, 2.489, 15.678], [10.298, 3.393, 18.132], [10.32, 9.337, 18.557], [6.752, 9.054, 18.449], [6.679, 5.046, 22.228], [8.924, 2.921, 16.591], [4.931, 8.998, 22.593], [4.904, 2.785, 19.187], [4.931, 7.63, 21.122], [10.3, 8.225, 16.799], [3.175, 3.795, 20.642], [6.679, 6.514, 20.834], [10.183, 3.795, 20.645], [10.179, 5.044, 22.231], [3.177, 1.266, 20.837], [7.556, 1.612, 17.55], [4.926, 3.748, 22.593], [1.432, 8.994, 22.594], [3.208, 4.405, 15.968], [10.178, 6.514, 20.838], [6.304, 1.336, 15.85], [1.431, 3.748, 22.605], [1.428, 0.937, 22.655], [8.429, 0.941, 22.654], [5.67, 4.376, 15.363], [8.426, 6.192, 22.652], [6.686, 3.793, 20.645], [4.93, 0.939, 22.647], [2.882, 7.028, 17.073], [4.93, 2.38, 21.121], [6.687, 9.043, 20.639], [1.994, 0.898, 17.056], [1.428, 7.629, 21.12], [1.428, 6.191, 22.652], [8.43, 7.631, 21.12], [0.762, 6.436, 17.302], [6.652, 3.137, 13.326], [8.422, 0.348, 14.521], [1.665, 10.193, 18.74], [8.509, 8.262, 18.992], [10.179, 10.291, 22.225], [3.092, 8.684, 18.4], [1.209, 7.744, 18.945], [3.591, 2.219, 17.288], [3.181, 6.515, 20.838], [6.682, 10.294, 22.224], [10.181, 9.044, 20.638], [6.319, 0.393, 18.539], [7.897, 4.665, 16.367], [8.038, 10.043, 16.877], [1.428, 2.382, 21.129], [8.431, 2.384, 21.127], [3.178, 10.291, 22.224], [8.434, 3.749, 22.604], [4.76, 7.045, 14.598], [6.76, 3.588, 17.668], [3.178, 5.043, 22.229], [6.683, 1.265, 20.834], [5.401, 0.961, 12.575], [4.931, 6.191, 22.655], [8.433, 8.998, 22.595], [4.502, 5.931, 16.479], [3.178, 9.043, 20.637], [4.73, 5.092, 18.267], [7.335, 3.736, 10.164], [10.426, 0.389, 17.142], [8.731, 0.88, 13.16], [4.362, 6.554, 13.149], [4.27, 3.152, 13.543], [7.111, 10.434, 15.421], [3.236, 1.286, 15.092], [5.585, 2.419, 12.375], [3.357, 6.856, 12.111], [5.906, 3.927, 18.95], [1.754, 3.823, 13.81], [8.522, 4.566, 14.478], [5.534, 4.232, 13.765], [3.362, 9.916, 16.96], [7.275, 7.062, 13.578], [10.164, 1.654, 11.27]]}, "structure_after_r2SCAN": {"cell_angstrom": [10.5, 10.5, 28.0], "elements": "O Si Si Si O O O Si O O O O O O O Si O O Si Si O O Si O O Si O O Si O Si O Si O Si O O O Si O O O O O Si Si O O O Si O O O O Si O O Si O O O O O Si O Si O Si Si Si O O O O O Hf O Hf O O Hf Hf Hf Hf Hf O O O Hf O O O O Hf O Hf O O O O O O O O O O O O O Hf O Hf Hf O Hf Hf O O O O Hf Hf O O O Hf O O Hf O Hf Hf Hf O O O Hf O O O O Hf O O Mg O Be Be O Be O Be O Be O O Be O O Mg", "tags": "1110101001101010110001001000111010000111111011110110101010000101001110101111211111112121212222212212122212221221222111112111222111222211221221211111111111111111", "positions_angstrom": [[10.167, 7.999, 11.022], [5.959, 8.226, 10.283], [10.317, 9.088, 12.25], [6.634, 8.382, 7.603], [1.096, 5.541, 15.516], [3.826, 2.789, 8.918], [3.632, 10.345, 10.852], [9.465, 2.589, 8.37], [0.504, 2.255, 7.907], [10.066, 8.61, 13.744], [1.826, 6.569, 10.019], [0.215, 10.23, 7.864], [5.637, 5.464, 12.683], [9.564, 5.928, 6.183], [5.762, 9.068, 11.65], [0.152, 10.073, 6.229], [9.228, 2.448, 12.733], [8.076, 4.857, 11.872], [8.408, 1.641, 5.934], [4.251, 2.934, 7.378], [5.741, 6.997, 7.605], [4.45, 7.712, 9.889], [5.97, 5.375, 7.526], [7.142, 5.053, 6.462], [6.91, 6.993, 10.827], [5.689, 0.572, 6.196], [8.088, 7.968, 7.06], [10.138, 7.206, 8.494], [2.898, 2.932, 12.876], [9.648, 5.281, 17.515], [7.054, 6.156, 12.196], [8.391, 1.663, 7.569], [4.173, 3.629, 10.259], [6.766, 9.087, 9.045], [2.854, 0.858, 6.242], [1.548, 0.157, 5.569], [4.211, 0.313, 5.526], [2.254, 1.422, 12.84], [0.638, 7.643, 9.734], [1.276, 2.93, 16.301], [3.717, 9.746, 13.381], [6.546, 9.106, 15.009], [4.003, 5.198, 10.004], [4.683, 4.481, 7.079], [2.084, 10.014, 10.707], [2.652, 0.302, 13.998], [9.522, 10.52, 11.992], [9.117, 2.53, 9.937], [3.076, 2.492, 6.316], [8.305, 3.72, 13.128], [2.955, 3.313, 11.324], [6.43, 4.784, 8.961], [1.267, 0.894, 10.123], [9.149, 4.119, 7.974], [1.851, 4.142, 15.376], [2.651, 0.53, 7.852], [1.625, 8.966, 9.569], [9.586, 7.378, 6.96], [9.504, 0.503, 5.535], [8.792, 3.213, 5.535], [6.974, 1.133, 5.345], [5.576, 3.123, 10.918], [6.045, 9.573, 6.69], [4.683, 10.172, 12.124], [5.433, 1.809, 7.232], [8.686, 4.574, 6.48], [1.392, 9.581, 12.093], [6.505, 7.556, 14.779], [3.403, 6.591, 10.534], [1.196, 0.878, 8.486], [6.82, 6.675, 16.178], [10.424, 8.464, 6.063], [9.003, 2.25, 18.948], [1.635, 4.856, 18.316], [1.702, 2.356, 18.826], [9.988, 9.735, 15.443], [10.425, 1.243, 20.772], [3.387, 3.679, 18.525], [1.4, 10.392, 14.944], [5.243, 8.046, 18.73], [4.915, 2.473, 15.623], [10.521, 3.381, 18.082], [10.561, 9.328, 18.514], [6.992, 9.034, 18.385], [6.925, 5.022, 22.16], [9.151, 2.929, 16.5], [5.176, 8.974, 22.525], [5.133, 2.752, 19.116], [5.176, 7.606, 21.054], [10.526, 8.231, 16.749], [3.42, 3.772, 20.575], [6.924, 6.49, 20.766], [10.428, 3.771, 20.578], [10.424, 5.02, 22.163], [3.423, 1.242, 20.769], [7.808, 1.579, 17.456], [5.172, 3.725, 22.525], [1.677, 8.971, 22.526], [3.413, 4.388, 15.911], [10.424, 6.49, 20.77], [6.486, 1.317, 15.79], [1.677, 3.724, 22.537], [1.674, 0.913, 22.587], [8.674, 0.917, 22.586], [5.862, 4.362, 15.293], [8.671, 6.169, 22.584], [6.932, 3.769, 20.577], [5.176, 0.915, 22.579], [3.094, 7.004, 17.022], [5.175, 2.356, 21.054], [6.932, 9.019, 20.571], [2.198, 0.878, 17.006], [1.674, 7.605, 21.052], [1.674, 6.167, 22.584], [8.675, 7.608, 21.052], [0.965, 6.428, 17.266], [6.802, 3.128, 13.237], [8.58, 0.374, 14.471], [1.906, 10.183, 18.676], [8.753, 8.249, 18.916], [10.425, 10.268, 22.158], [3.325, 8.668, 18.32], [1.446, 7.736, 18.887], [3.799, 2.189, 17.234], [3.426, 6.491, 20.77], [6.927, 10.271, 22.156], [10.427, 9.02, 20.57], [6.607, 0.382, 18.492], [8.113, 4.647, 16.321], [8.222, 9.99, 16.764], [1.674, 2.358, 21.061], [8.677, 2.36, 21.059], [3.424, 10.267, 22.156], [8.68, 3.725, 22.536], [4.928, 7.031, 14.543], [6.976, 3.536, 17.586], [3.424, 5.02, 22.161], [6.928, 1.242, 20.767], [5.509, 0.954, 12.483], [5.176, 6.168, 22.587], [8.678, 8.974, 22.528], [4.706, 5.925, 16.424], [3.424, 9.019, 20.57], [4.972, 5.054, 18.185], [7.387, 3.742, 10.138], [10.599, 0.404, 17.124], [8.896, 0.911, 13.123], [4.493, 6.528, 13.118], [4.424, 3.139, 13.484], [7.273, 10.426, 15.333], [3.424, 1.277, 15.036], [5.68, 2.422, 12.324], [3.429, 6.793, 12.126], [6.12, 3.889, 18.852], [1.908, 3.805, 13.786], [8.661, 4.582, 14.408], [5.698, 4.224, 13.712], [3.561, 9.881, 16.863], [7.416, 7.07, 13.489], [10.268, 1.697, 11.235]]}, "run_times": ["melt and quench of 2 cells with the learned potential PET-MAD, 64 runs (160 atoms): 1,995 to 9,053 s each on 4 vCPUs (AMD EPYC, Intel Xeon).", "r²SCAN relaxation, 128 runs (160 atoms): 138 to 1,126 s each on 16 vCPUs (AMD EPYC, Intel Xeon).", "HSE06 single point, 4 runs (160 atoms): 583 to 738 s each on 16 vCPUs (Intel Xeon)."]}